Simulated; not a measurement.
{"formula": "LaAgSeS", "space_group": "R-3m", "property": "infrared spectrum", "method": {"name": "r²SCAN+rVV10, from the harmonic vibrations at Γ and the Born charges, with the response to a field in r²SCAN", "program": "dft", "known_error": "In our tests of r²SCAN on 200 measured infrared and Raman lines of 41 crystals, half of the frequencies were within 1.6% and nine in ten within 7%, soft ones worst, but no intensity was compared with a measurement."}, "notes": ["By symmetry, the optical modes are 4A1g + 4Eg, seen in Raman spectra alone; and 3A2u + 3Eu, seen in infrared spectra alone.", "Only a few kinds of bond are examined in naming a mode's motion, so it may also stretch others.", "The lines are at their harmonic, transverse frequencies. Stability away from Γ wasn't calculated. Intensities are areas, averaged over directions and for a mole of the formula as it's written. A relative one has the largest as 100, and is null where symmetry forbids the line. Brackets give the direction of the field that is absorbed. Only the main shares of the kinetic energy are given.", "The remaining notes are on the crystal's structure and ground state.", "r²SCAN+rVV10 puts Cu's and Ag's filled d levels too high, so such a compound's gap is typically 0.6 to 1.1 eV too narrow, and can close."], "structure": {"cell": {"a": 4.573, "c": 33.375}, "sites": [["Ag", "6c", 0, 0, 0.1937], ["La", "6c", 0, 0, 0.3908], ["Se", "6c", 0, 0, 0.1124], ["S", "6c", 0, 0, 0.3025]], "relaxed_in": "r²SCAN+rVV10", "starting_structure": "a calculated one from the Alexandria database"}, "values": {"infrared_active_lines": 6, "strongest_line_cm-1": 246, "its_intensity_km_per_mol": 723, "total_intensity_km_per_mol": 1436, "highest_polar_longitudinal_frequency_cm-1": 298, "lines": [{"frequency_cm-1": 29, "symmetry": "Eg", "relative_intensity": null, "raman_active": true, "kinetic_energy": "Ag 67%, Se 23%"}, {"frequency_cm-1": 50, "symmetry": "Eu (⊥ c)", "relative_intensity": 1, "raman_active": false, "kinetic_energy": "Ag 65%, La 28%"}, {"frequency_cm-1": 59, "symmetry": "A1g", "relative_intensity": null, "raman_active": true, "kinetic_energy": "Ag 90%"}, {"frequency_cm-1": 74, "symmetry": "Eg", "relative_intensity": null, "raman_active": true, "kinetic_energy": "La 71%, Ag 19%"}, {"frequency_cm-1": 86, "symmetry": "A2u (∥ c)", "relative_intensity": 0, "raman_active": false, "kinetic_energy": "Ag 56%, La 34%"}, {"frequency_cm-1": 99, "symmetry": "Eu (⊥ c)", "relative_intensity": 40, "raman_active": false, "kinetic_energy": "Se 77%, La 17%", "motion": "stretches Ag–Se"}, {"frequency_cm-1": 116, "symmetry": "A1g", "relative_intensity": null, "raman_active": true, "kinetic_energy": "La 79%"}, {"frequency_cm-1": 116, "symmetry": "Eg", "relative_intensity": null, "raman_active": true, "kinetic_energy": "Se 75%", "motion": "stretches Ag–Se"}, {"frequency_cm-1": 132, "symmetry": "A2u (∥ c)", "relative_intensity": 25, "raman_active": false, "kinetic_energy": "Se 73%", "motion": "stretches Ag–Se"}, {"frequency_cm-1": 176, "symmetry": "A1g", "relative_intensity": null, "raman_active": true, "kinetic_energy": "Se 77%, La 18%", "motion": "stretches Ag–Se"}, {"frequency_cm-1": 241, "symmetry": "A2u (∥ c)", "relative_intensity": 32, "raman_active": false, "kinetic_energy": "S 81%", "motion": "stretches La–S"}, {"frequency_cm-1": 243, "symmetry": "A1g", "relative_intensity": null, "raman_active": true, "kinetic_energy": "S 98%", "motion": "stretches La–S"}, {"frequency_cm-1": 246, "symmetry": "Eu (⊥ c)", "relative_intensity": 100, "raman_active": false, "kinetic_energy": "S 84%, La 16%", "motion": "stretches La–S"}, {"frequency_cm-1": 274, "symmetry": "Eg", "relative_intensity": null, "raman_active": true, "kinetic_energy": "S 91%", "motion": "stretches La–S"}]}, "ground_state": {"method": "r²SCAN+rVV10", "program": "dft", "energy_above_hull_meV_per_atom": 41, "magnetic_order": "none"}, "notes_on_the_results": {"notes": ["The Born charges, as means over directions and each element's atoms, are 1.26 for Ag, 4.24 for La, −2.61 for Se and −2.89 for S."]}, "run_times": {"this_property": ["r²SCAN+rVV10 finite-difference Γ-point phonons with their ground state (8 atoms, 100 k-points): 42 s on 16 vCPUs (Intel Xeon).", "r²SCAN DFPT permittivity and Born charges with their ground state (8 atoms, 100 k-points, further k-points of its own for the field's response): 25 s on 16 vCPUs (Intel Xeon).", "Together these used 18 vCPU-minutes."]}}